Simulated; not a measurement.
{"formula": "Sc2Mo2C3", "space_group": "C2/m", "property": "Bader charges", "method": {"name": "r²SCAN, with Bader's analysis of the density", "program": "our DFT code", "known_error": "In our tests on over 100 crystals, our DFT code's and VASP's mean charges of an element differed by 0.01 e in the median, and by about 0.3 e at most, in perchlorates, where our DFT code's match a calculation with all the electrons."}, "notes": ["Sites are numbered by element in the order of the structure's list, and are given only where an element's atoms differ by 0.05 e or more.", "A Bader charge is not an oxidation state: in a salt it's usually smaller, and in an alloy it also counts how the atoms share the space.", "Our own script averages the atoms' charges, and gives any maximum of the density on a bond between two like atoms of a non-metal or metalloid to those atoms.", "Electrons between the atoms, as in an electride, count as an atom's unless the density has a maximum there."], "caution": "The crystal's structure or ground state is in some doubt; see the notes after the results.", "structure": {"cell": {"a": 11.106, "b": 3.259, "c": 5.44, "beta": 111.77}, "sites": [["Sc", "4i", 0.3791, 0, 0.69], ["Mo", "4i", 0.1433, 0, 0.8551], ["C", "2a", 0, 0, 0], ["C", "4i", 0.271, 0, 0.2547]], "relaxed_in": "r²SCAN", "starting_structure": "a calculated one from the Alexandria database"}, "values": {"mean_charges_e": {"Sc": 1.67, "Mo": 0.93, "C": -1.73}, "charges_of_unlike_sites_e": {"C1": -1.78, "C2": -1.71}, "mean_basin_volumes_Å3": {"Sc": 10.1, "Mo": 16.0, "C": 13.1}}, "ground_state": {"method": "r²SCAN", "program": "our DFT code", "energy_above_hull_meV_per_atom": 48, "magnetic_order": "none"}, "notes_on_the_results": {"notes": ["The remaining notes are on the crystal's structure and ground state.", "The crystal lies 48 meV per atom above another structure of this formula, one from OQMD in space group C2/m too but with its atoms arranged differently."]}, "run_times": {"this_property": ["Our DFT code, r²SCAN single point with Bader charges (7 atoms, 1,024 k-points): 17 s on 16 vCPUs (Intel Xeon)."]}}